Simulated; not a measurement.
{"formula": "Mo4InAlC2", "space_group": "P-6m2", "property": "plasma frequency and Fermi velocity", "method": {"name": "r²SCAN", "program": "The DFT code and BoltzTraP2 26.3.1", "known_error": "In our tests on 28 metals, its plasma frequencies missed the measured ones by 13% in the median and were mostly too high, most of all in the magnets Fe and FeSn, at 1.7 and 2.6 times the measured."}, "notes": ["BoltzTraP2 interpolated the bands from 364 irreducible k-points. The sums over the Fermi surface are at 300 K, without spin–orbit coupling. The plasma frequency is Drude's, unscreened. All electrons are taken to have one mean free path λ, which isn't calculated. Correlations that make electrons heavier are left out."], "structure": {"cell": {"a": 3.058, "c": 13.705}, "sites": [["Mo", "2g", 0, 0, 0.3446], ["Mo", "2h", "1/3", "2/3", 0.1741], ["In", "1a", 0, 0, 0], ["Al", "1d", "1/3", "2/3", 0.5], ["C", "2i", "2/3", "1/3", 0.2584]], "relaxed_in": "r²SCAN", "starting_structure": "a calculated one from the Open Quantum Materials Database"}, "values": {"plasma_frequency_eV": 4.66, "rms_fermi_velocity_1e5_m_per_s": 4.64, "resistivity_times_mean_free_path_1e-16_ohm_m2": 11.3, "lowest_plasma_frequency_eV": 1.59, "highest_plasma_frequency_eV": 5.6, "resistivity_times_mean_free_path_along_best_axis_1e-16_ohm_m2": 7.92, "resistivity_times_mean_free_path_along_worst_axis_1e-16_ohm_m2": 77.4}, "ground_state": {"method": "r²SCAN", "program": "dft", "energy_above_hull_meV_per_atom": 96, "magnetic_order": "none"}, "notes_on_the_results": {"notes": ["The plasma frequency is 5.60 eV in the ab plane and 1.59 along c, with a root mean square of 4.66. On their own k-mesh, these sums have 0.54 states per eV and atom at the Fermi level.", "The resistivity times λ is 7.92 × 10⁻¹⁶ Ω m² in the ab plane and 77.4 along c, with a harmonic mean of 11.3."]}, "run_times": {"this_property": ["r²SCAN single point with band energies, 2 runs (8 atoms, 507 k-points): 22 s (bands at 81 k-points) and 28 s (bands at 144 k-points) on 4 vCPUs (Intel Xeon).", "r²SCAN single point with band energies, 3 runs (8 atoms, 507 k-points): from 7 s (bands at 364 k-points) to 15 s (bands at 320 k-points) on 16 vCPUs, summing to 31 s.", "BoltzTraP2, band interpolation and Boltzmann transport, 3 runs (8 atoms, 6 bands): from 5 s (81 irreducible k-points) to 6 s (364 irreducible k-points) on 4 vCPUs (Intel Xeon), summing to 17 s.", "Together these used 13 vCPU-minutes."]}}